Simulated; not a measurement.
{"formula": "IrAgIn4", "space_group": "I4/mcm", "property": "relaxed structure and formation energy", "method": {"name": "r²SCAN", "program": "dft", "known_error": "On alloys and other crystals with few anions or none in our tests, it missed measured formation enthalpies by 0.05 eV per atom and volumes by 1.5% on average. Its competing phases and elements may have used any of our builds. Put on one zero, their energies agreed within 0.13 meV per atom in nine of ten, but about one magnetic run in fifty ended in another state."}, "notes": ["A learned potential took the relaxation's first steps, and DFT finished it. No distortion of lower symmetry was looked for, except any that an order of spins or orbitals brings, so the crystal may be unstable against one.", "The values with spin–orbit coupling rest on a further run, with no atom moved. All the others leave it out.", "The hull is built from a list of measured and predicted phases of these elements, in the same method. Most of those were relaxed by a learned potential and then loosely by DFT, which in a few left the potential's cell as it was.", "In our tests the cohesive energies of 22 transition metals missed by 0.4 eV per atom on average, and a compound carries its elements' errors in proportion.", "The states at the Fermi level are averaged over about 0.1 eV.", "The formation energy is relative to fcc Ir, fcc Ag and tetragonal In.", "Our list of phases has no other structure of this formula, so none was compared."], "structure": {"cell": {"a": 6.677, "c": 11.411}, "sites": [["Ir", "4a", 0, 0, 0.25], ["Ag", "4c", 0, 0, 0], ["In", "16l", 0.162, 0.662, 0.1369]], "relaxed_in": "r²SCAN", "before_relaxation": {"source": "a calculated one, made by putting other elements into a structure from the Materials Project or the Crystallography Open Database and relaxing it with the learned potential PET-OMat", "space_group": "I4/mcm", "cell": {"a": 6.741, "c": 11.579}, "sites": [["Ir", "4a", 0, 0, 0.25], ["Ag", "4c", 0, 0, 0], ["In", "16l", 0.1615, 0.6615, 0.1375]]}}, "values": {"formation_energy_eV_per_atom": -0.148, "energy_above_hull_meV_per_atom": 52, "cohesive_energy_eV_per_atom": 3.41, "band_gap_eV": 0.0, "states_at_fermi_level_per_eV_per_atom": 0.49, "unenhanced_sommerfeld_coefficient_mJ_per_K2_per_mol_of_atoms": 1.15, "density_g_per_cm3": 9.91, "volume_Å3_per_atom": 21.2, "magnetic_order": "none", "formation_energy_with_spin_orbit_eV_per_atom": -0.145, "band_gap_with_spin_orbit_eV": 0.0, "states_at_fermi_level_with_spin_orbit_per_eV_per_atom": 0.49, "dimensions_of_bonding": 3, "is_polar": false, "nearest_neighbours_Å": {"Ir–In": 2.82, "Ir–Ag": 2.85}, "neighbours": {"Ir": "8 In at 2.82 Å and 2 Ag at 2.85 Å", "Ag": "2 Ir at 2.85 Å and 8 In at 2.95 Å", "In": "2 Ir at 2.82 Å, 2 Ag at 2.95 Å and 9 In at 3.06 to 3.54 Å"}, "lowest_mixture_of_other_formulas": [{"formula": "IrIn3", "space_group": "Pnma", "share_of_atoms": 0.667, "formation_energy_eV_per_atom": -0.269, "structure_is_from": "the Materials Project"}, {"formula": "AgIn2", "space_group": "Fm-3m", "share_of_atoms": 0.2, "formation_energy_eV_per_atom": -0.066, "structure_is_by_analogy": true}, {"formula": "Ag3In", "space_group": "Pmmn", "share_of_atoms": 0.133, "formation_energy_eV_per_atom": -0.054, "structure_is_by_analogy": true}], "energy_above_that_mixture_meV_per_atom": 52}, "notes_on_the_results": {"notes": ["The AgIn₂ in the mixture lies 19 meV per atom below a measured form, which is in space group I4/mcm (COD 1509415).", "No lower state came from starting with parallel or opposed spins."]}, "run_times": {"relaxation_and_ground_state": ["The learned potential PET-MAD, first guess at the structure, which DFT may not use (12 atoms): 12 s on 4 vCPUs (Intel Xeon).", "r²SCAN single point, 8 runs (12 atoms): from 11 s (32 k-points, spin-polarised) to 24 s (147 k-points, spin-polarised, light settings) on 4 vCPUs (AMD EPYC), summing to 2.3 min.", "r²SCAN single point, 4 runs (24 atoms, 64 k-points, spin-polarised, light settings): 16 to 26 s each on 16 vCPUs (AMD EPYC), summing to 81 s.", "r²SCAN relaxation, 2 runs (12 atoms, 5 steps): 10 s (144 k-points) and 16 s (432 k-points) on 16 vCPUs (AMD EPYC).", "r²SCAN single point with band energies (12 atoms, 200 k-points, bands at 90 k-points): 13 s on 16 vCPUs (AMD EPYC).", "r²SCAN single point with density of states (12 atoms, 75 k-points, 600-point k-mesh for the density of states): 26 s on 4 vCPUs (AMD EPYC).", "r²SCAN+SOC single point with density of states (12 atoms, 75 k-points, 600-point k-mesh for the density of states): 23 s on 16 vCPUs (AMD EPYC).", "Together these used 50 vCPU-minutes."]}}